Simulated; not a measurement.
{"formula": "MoS2", "space_group": "R3m", "property": "point defect", "of": {"defect": "N on S's site", "site": ["S", "3a", 0, 0, 0.2497]}, "method": {"name": "HSE06 supercell at one k-point, with the atoms relaxed from where r²SCAN+rVV10 left them after a search in PBEsol, and corrected for its size, with r²SCAN+rVV10's changes of energy in a larger supercell of 96 atoms", "program": "VASP 6.6.1, with our DFT code for the band gap and the permittivities, our DFT code for the step to the valence-band top and the gap's change on relaxing, and pydefect 0.10.1 for the correction", "known_error": "Only two deep acceptors' levels were checked, which were 0.06 and 0.13 eV deeper than measured; those tests had no larger supercell and no relaxation in the hybrid. Any check of this hybrid's levels against measurement, here or in the notes, used r²SCAN's step from the supercell's highest filled level to the valence-band top. None was repeated with the hybrid's own step, which is used here. That step is calculated in our DFT code, and is taken to be the same in VASP."}, "notes": ["Only the nearest neighbours are listed, so longer bonds may be left out. An element's sites are numbered in the order in which the structure lists them."], "caution": "Some of these results are doubtful; see the notes after them.", "values": {"host_band_gap_eV": 1.28, "stable_charges": [0, -1], "transition_levels": [{"charges": "0/-1", "above_valence_band_eV": null, "below_conduction_band_eV": null}]}, "structure": {"cell": {"a": 3.175, "c": 18.582}, "sites": [["Mo", "3a", 0, 0, 0], ["S", "3a", 0, 0, 0.2497], ["S", "3a", 0, 0, 0.417]], "relaxed_in": "r²SCAN+rVV10", "starting_structure": "a measured one from the Crystallography Open Database"}, "ground_state": {"method": "r²SCAN+rVV10", "program": "our DFT code", "energy_above_hull_meV_per_atom": 0, "magnetic_order": "none"}, "notes_on_the_results": {"notes": ["Charges from +1 to −1 were calculated, in a supercell of 48 atoms whose images lie 9.6 Å apart. There, at one mean-value k-point, away from Γ, VASP relaxed 16 defect structures with PBEsol, and then, with r²SCAN+rVV10, the best at each charge that the defect held. A relaxation stops, often at its first step in the second functional, once it is predicted to gain under 4 meV more in the first or 8 meV in the second, and that gain is counted. One that runs out of steps may have up to 50 meV left. The size correction (after Kumagai and Oba) uses a static permittivity of 5.9 to 15.0 by axis. Each of two sites of S had its own search through the charges. The numbers here are for the site S1, on which the defect costs least in r²SCAN+rVV10, to within 0.05 eV, at a charge of −1.", "VASP then relaxed the perfect cell and two of the defect's structures in HSE06, on the same lattice but without dispersion forces. The perfect cell's atoms moved by up to 0.02 Å, which gained 0.16 eV, and the defect's structures were given the same moves beforehand. The valence-band top is the perfect cell's highest level, moved by HSE06's own step from its k-point to the true top. The gap of 1.28 eV is HSE06's by our DFT code on r²SCAN's structure, less the 0.14 eV by which relaxing narrowed it in the crystal's own cell. The step from the perfect cell's highest filled level to the valence-band top is 0.59 eV, by two HSE06 runs in our DFT code: the relaxed perfect supercell at its one k-point, and the crystal's own cell on a k-mesh, with its atoms given that part of the supercell's moves which keeps the crystal's symmetry. Having only one k-point shifts that level, usually downwards through the exact exchange, and counting the step from it cancels that error.", "A carrier is widely spread in the hybrid. In so small a cell its exchange with itself and the size correction then make its level too deep, so that isn't settled. In our tests such acceptors came out 0.15 to 0.35 eV deeper than measured.", "With r²SCAN+rVV10, VASP also relaxed the states that are stable or nearly so in a larger supercell, of 96 atoms whose images lie 12.7 Å apart, and corrected them likewise. That changed their energies by −0.10 eV at 0 and +0.07 eV at −1. HSE06 wasn't run in that cell, and its energies at those charges are given the same changes.", "As the Fermi level rises through the gap, the defect's charge goes from 0 to −1. (0/−1) isn't settled, and came out 0.33 eV above the valence-band top and 0.96 eV below the conduction-band bottom. No positive state was found to be stable in the gap.", "Counting from the valence-band top, the study from r²SCAN+rVV10's energies, in HSE06's gap of 1.42 eV on r²SCAN's structure, has (0/−1) at 0.15 eV.", "At a charge of −1, it has 3 Mo at 2.01 Å, where S had 3 Mo at 2.39 Å, and lies 0.6 Å off the site. At a charge of 0, with one unpaired electron, it has 3 Mo at 2.00 Å, where S had 3 Mo at 2.39 Å, and lies 0.6 Å off the site.", "The defect's own relaxation in HSE06 gained 0.00 eV at 0 and 0.00 eV at −1. At a charge of 0 a carrier has a wide orbital, which in so small a cell gains up to 0.15 eV too much by exchange with itself, so it may be bound that much less.", "The following capture's numbers are only for information, and aren't settled, since its level isn't. At a charge of 0 the defect can capture an electron from the conduction-band bottom, which frees 0.96 eV. The atoms then move, by 0.5 amu^½ Å in mass-weighted distance, and give 0.05 eV to phonons, so the emission peaks at 0.91 eV. They relax too little within the cell for the phonons' energy to be told from noise, but by a classical estimate the band is 0.12 eV wide at half its height at 300 K. As it came, that energy is 52 meV, for a Huang–Rhys factor of 1.0, which is only for information. The two states' parabolas cross 3.9 eV up, which is the classical barrier to capture without light. Any error in HSE06's gap passes into these energies.", "The levels on the other site are only for information, and are from r²SCAN+rVV10's energies in the first supercell, counted from HSE06's valence-band top. On S2 it costs 0.01 eV more in mid-gap, and has (0/−1) shallow, about 0.083 eV from the valence-band top by a hydrogen-like model.", "The remaining notes are on the crystal's structure and ground state.", "At its size, the gap in r²SCAN+rVV10 is typically 20 to 40% too narrow, by our tests, and can be under half the real one."]}, "run_times": {"this_property": ["Our DFT code, r²SCAN single point, 2 runs (3 atoms): 2 s (196 k-points) and 3 s (722 k-points) on 4 vCPUs (AMD EPYC).", "Our DFT code, r²SCAN single point with band energies, 3 runs (3 atoms): from 6 s (196 k-points, bands at 38 k-points) to 9 s (196 k-points, bands at 151 k-points) on 4 vCPUs (AMD EPYC), summing to 23 s.", "Our DFT code, HSE06 single point with band energies (3 atoms, 432 k-points, bands at 2 k-points): 18 s on 16 vCPUs (AMD EPYC).", "Our DFT code, r²SCAN DFPT Γ-point phonons, permittivity and Born charges with their ground state (3 atoms, 338 k-points, further k-points of its own for the field's response): 28 s on 4 vCPUs (AMD EPYC).", "pydefect, finite-size charge corrections, 20 runs: 2 to 4 s each on 4 vCPUs, summing to 46 s.", "Our DFT code, HSE06 single point of the perfect supercell for the step to the valence-band top (48 atoms, 1 k-point): 11 s on 16 vCPUs (Intel Xeon).", "Our DFT code, HSE06 single point with band edges, on the relaxed atoms, for the step to the valence-band top (3 atoms, 324 k-points): 13 s on 16 vCPUs (Intel Xeon).", "Our DFT code, HSE06 single point with band edges for the step to the valence-band top (3 atoms, 324 k-points): 8 s on 16 vCPUs (Intel Xeon).", "Its runs, timed or not, include those on the perfect crystal, and the semilocal search for the defect's structures."]}}